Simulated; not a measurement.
{"material": "amorphous Sm₀.₆Ta₀.₄O₁.₉ on InP", "family": "amorphous insulators on silicon, germanium and other cubic channels", "design": {"channel": "InP", "host": "Sm", "guest": "Ta", "share": 0.4, "nitrogen": 0}, "what": "one periodic stack of amorphous Sm₀.₆Ta₀.₄O₁.₉ and InP(001), with two interfaces", "formula": "In48Sm28Ta18O99P40", "method": "A stack is periodic, with two abrupt interfaces on InP(001), and has no native oxide, interlayer, hydrogen or fixed charge. Both of the channel's faces end in In. The insulator has just enough extra anions to take the electrons of the faces' cut bonds. The insulator was melted and quenched between the faces by the learned potential PET-MAD, with every mass set to 25 u, under restraints that keep the channel whole, its back bonds free of anions, the anions apart and the film unpolarised. Then r²SCAN relaxed it for up to about eight steps at one k-point, with the channel's inner planes held, and lined up the two sides by the potentials at their atoms. The insulator's edges are medians over 6 cells of the glass alone, which PET-MAD quenched and r²SCAN relaxed. They are from PBE0 with 1/ε∞ of exact exchange, in one snapshot of PET-MAD's zero-point and 300 K vibrations. The channel's edges are HSE06's at r²SCAN's lattice, with the valence edge raised as spin–orbit coupling raises r²SCAN's. The code is our DFT code, but for the channel's lattice and spin–orbit shift and the glass's ε∞, which are VASP's.", "check_against_measurements": {"summary": "This method failed its check, against internal photoemission from one group on 12 channels and photoemission from seven groups on silicon. Between channels, a change in the insulator's conduction edge over the channel's valence edge was 0.68 eV off (root mean square), where 0.5 was allowed and predicting no change gives 0.70. A change of insulator was 0.69 eV off for electrons, against 0.64, and 0.87 for holes, against 0.92. Without silica, both were about twice as far off as predicting no change. Against internal photoemission, the conduction edges of insulators other than silica lay 0.5 eV too low on silicon, on average, and 0.5 eV too high on germanium. Barriers for holes were 0.7 eV too high on average, and Al₂O₃'s and HfO₂'s on silicon 0.9 to 2.3 eV too high. Nine of the alloy channels weren't compared, SiGe among them. The channel's gap, which the barrier for electrons subtracts, is unchecked, as are the density, the permittivity and the bonds.", "properties": {}}, "known_limit": "Where our DFT code holds a lanthanide's 4f shell in the core, it uses pslibrary's PAW files with an added f projector. That projector was set by agreement with VASP, so a repeat in VASP isn't wholly independent.", "caveats": ["The potential feels no long-range field, and it sets where the ions near the interface end up, and so the interface's dipole. Melting eight pairs again in r²SCAN moved their mean barriers by up to 0.7 eV, and the standard errors leave that out.", "A stack has a gap if r²SCAN gives it over 0.3 eV at its one k-point. The others are averaged in, and the mean is unsound if they are the majority.", "The learned potential treated Sm as Y. DFT has Sm with its 4f shell in the core, so the edges leave out any 4f levels.", "By our own rule, a cell is partly crystallised if its cations' strongest Bragg peak is over half a perfect crystal's. Glassy ones have 0.15 to 0.4 of it, and some lie between.", "The hybrid's gaps of these glasses can miss those of real films by about 2 eV either way. Silica's is 9.9 eV against a measured 8.9 (Afanas'ev and Stesmans, 2000)."], "this_stack": {"electron_barrier_ev": 2.283, "hole_barrier_ev": 2.217, "r2scan_gap_at_one_k_point_ev": 1.789}, "mean_of_all_stacks": {"electron_barrier_ev": 2.298, "hole_barrier_ev": 2.203, "percent_with_a_gap": 100.0}, "partly_crystallised": false, "strongest_bragg_peak_of_the_cations": 0.27, "mean_atom_of_the_channel_faces": {"bonds_to_insulator_anions": 2.625, "bonds_to_insulator_cations": 0.0, "bonds_along_the_face": 0.0, "share_with_under_four_bonds": 0.0}, "largest_force_left_ev_angstrom": 0.133, "quench_ps": 13.8, "structure_from_learned_potential": {"lattice_angstrom": [[11.81, 0.0, 0.0], [0.0, 11.81, 0.0], [0.0, 0.0, 32.663]], "sites_fractional": [["In", 0.9695, 0.9682, 0.4471], ["In", 0.2357, 0.2616, 0.4417], ["In", 0.019, 0.5465, 0.4602], ["In", 0.2516, 0.7634, 0.4686], ["In", 0.4954, 0.0237, 0.4724], ["In", 0.7403, 0.2378, 0.4473], ["In", 0.523, 0.5576, 0.4483], ["In", 0.7433, 0.7707, 0.4525], ["P", 0.1097, 0.3986, 0.4062], ["P", 0.3781, 0.1277, 0.411], ["P", 0.131, 0.8694, 0.4111], ["P", 0.3687, 0.6493, 0.4077], ["P", 0.6273, 0.3908, 0.4096], ["P", 0.8708, 0.1184, 0.404], ["P", 0.6147, 0.8976, 0.4112], ["P", 0.8716, 0.6327, 0.4114], ["In", 0.0013, 0.2532, 0.3621], ["In", 0.2523, 0.0016, 0.3642], ["In", 0.0024, 0.7506, 0.3629], ["In", 0.2557, 0.5087, 0.363], ["In", 0.5009, 0.2538, 0.3637], ["In", 0.7432, 0.9951, 0.3604], ["In", 0.5045, 0.7609, 0.3631], ["In", 0.7559, 0.5037, 0.3621], ["P", 0.125, 0.125, 0.3164], ["P", 0.375, 0.375, 0.3164], ["P", 0.125, 0.625, 0.3164], ["P", 0.375, 0.875, 0.3164], ["P", 0.625, 0.125, 0.3164], ["P", 0.875, 0.375, 0.3164], ["P", 0.625, 0.625, 0.3164], ["P", 0.875, 0.875, 0.3164], ["In", 0.0, 0.0, 0.2712], ["In", 0.25, 0.25, 0.2712], ["In", 0.0, 0.5, 0.2712], ["In", 0.25, 0.75, 0.2712], ["In", 0.5, 0.0, 0.2712], ["In", 0.75, 0.25, 0.2712], ["In", 0.5, 0.5, 0.2712], ["In", 0.75, 0.75, 0.2712], ["P", 0.125, 0.375, 0.226], ["P", 0.375, 0.125, 0.226], ["P", 0.125, 0.875, 0.226], ["P", 0.375, 0.625, 0.226], ["P", 0.625, 0.375, 0.226], ["P", 0.875, 0.125, 0.226], ["P", 0.625, 0.875, 0.226], ["P", 0.875, 0.625, 0.226], ["In", 0.0, 0.25, 0.1808], ["In", 0.25, 0.0, 0.1808], ["In", 0.0, 0.75, 0.1808], ["In", 0.25, 0.5, 0.1808], ["In", 0.5, 0.25, 0.1808], ["In", 0.75, 0.0, 0.1808], ["In", 0.5, 0.75, 0.1808], ["In", 0.75, 0.5, 0.1808], ["P", 0.125, 0.125, 0.1356], ["P", 0.375, 0.375, 0.1356], ["P", 0.125, 0.625, 0.1356], ["P", 0.375, 0.875, 0.1356], ["P", 0.625, 0.125, 0.1356], ["P", 0.875, 0.375, 0.1356], ["P", 0.625, 0.625, 0.1356], ["P", 0.875, 0.875, 0.1356], ["In", 0.9992, 0.9984, 0.0876], ["In", 0.2414, 0.2557, 0.0922], ["In", 0.998, 0.5016, 0.087], ["In", 0.2454, 0.7526, 0.09], ["In", 0.5076, 0.9934, 0.0936], ["In", 0.7546, 0.2454, 0.0893], ["In", 0.5066, 0.4951, 0.0921], ["In", 0.7621, 0.7412, 0.0872], ["P", 0.1295, 0.3779, 0.0434], ["P", 0.373, 0.1208, 0.056], ["P", 0.1173, 0.8659, 0.0401], ["P", 0.3838, 0.6245, 0.0503], ["P", 0.6277, 0.3728, 0.0441], ["P", 0.8718, 0.1229, 0.0394], ["P", 0.6397, 0.8822, 0.048], ["P", 0.8775, 0.6152, 0.0321], ["In", 0.9925, 0.2646, 0.9965], ["In", 0.2761, 0.9882, 0.0075], ["In", 0.0396, 0.7026, 0.9827], ["In", 0.2846, 0.4943, 0.0005], ["In", 0.4928, 0.2368, 0.0092], ["In", 0.7226, 0.012, 0.9915], ["In", 0.5094, 0.7572, 0.0094], ["In", 0.7532, 0.4644, 0.988], ["O", 0.1102, 0.7352, 0.7573], ["O", 0.1256, 0.827, 0.9434], ["O", 0.3865, 0.4712, 0.7443], ["Ta", 0.5142, 0.3402, 0.6056], ["O", 0.2982, 0.7799, 0.8251], ["Sm", 0.2952, 0.5047, 0.524], ["O", 0.8951, 0.5348, 0.6143], ["Ta", 0.993, 0.5737, 0.5731], ["O", 0.8722, 0.0217, 0.8413], ["O", 0.0987, 0.1629, 0.4648], ["Sm", 0.3553, 0.5806, 0.8466], ["O", 0.6086, 0.1656, 0.7617], ["Sm", 0.2208, 0.5804, 0.7281], ["O", 0.1414, 0.8357, 0.5179], ["O", 0.9685, 0.6474, 0.9217], ["O", 0.9468, 0.0434, 0.5128], ["O", 0.1489, 0.1165, 0.9774], ["Sm", 0.7474, 0.8392, 0.7192], ["O", 0.4102, 0.5838, 0.9553], ["O", 0.1891, 0.1223, 0.835], ["O", 0.4778, 0.6502, 0.8035], ["O", 0.1624, 0.5805, 0.9679], ["O", 0.8483, 0.9088, 0.9602], ["O", 0.3828, 0.8599, 0.9832], ["Ta", 0.9022, 0.2781, 0.903], ["Ta", 0.5431, 0.5787, 0.9237], ["Sm", 0.353, 0.9043, 0.6851], ["Sm", 0.5778, 0.3181, 0.8785], ["Ta", 0.4714, 0.6562, 0.6213], ["Sm", 0.3234, 0.7644, 0.9292], ["O", 0.0686, 0.2467, 0.5476], ["O", 0.4196, 0.8374, 0.5771], ["Ta", 0.0483, 0.0554, 0.8382], ["Ta", 0.5614, 0.0045, 0.7603], ["O", 0.051, 0.981, 0.8898], ["O", 0.5585, 0.6809, 0.5734], ["O", 0.214, 0.8647, 0.6358], ["Sm", 0.2453, 0.2443, 0.6814], ["Sm", 0.0721, 0.7857, 0.8776], ["O", 0.0718, 0.1973, 0.71], ["O", 0.8737, 0.7863, 0.867], ["O", 0.6693, 0.8563, 0.8545], ["O", 0.7248, 0.6204, 0.8969], ["O", 0.9259, 0.4423, 0.8862], ["O", 0.257, 0.013, 0.5724], ["O", 0.7627, 0.249, 0.8809], ["Ta", 0.2481, 0.2817, 0.836], ["O", 0.1844, 0.298, 0.7847], ["O", 0.8614, 0.3024, 0.7748], ["O", 0.3546, 0.6901, 0.5206], ["Sm", 0.7457, 0.4457, 0.7726], ["Ta", 0.463, 0.429, 0.6911], ["O", 0.4685, 0.6969, 0.8887], ["Sm", 0.4897, 0.8248, 0.8344], ["Ta", 0.9899, 0.1941, 0.504], ["Sm", 0.2548, 0.2122, 0.552], ["O", 0.8735, 0.3594, 0.9604], ["O", 0.5435, 0.5141, 0.6355], ["O", 0.8468, 0.7966, 0.7783], ["O", 0.0245, 0.7292, 0.5858], ["Sm", 0.2229, 0.5063, 0.6375], ["O", 0.3264, 0.6256, 0.5984], ["Sm", 0.7338, 0.8046, 0.9203], ["Sm", 0.9816, 0.8764, 0.5405], ["O", 0.2746, 0.2256, 0.8954], ["Sm", 0.0344, 0.3559, 0.7467], ["O", 0.6278, 0.4442, 0.9407], ["O", 0.998, 0.9393, 0.7002], ["O", 0.2738, 0.3268, 0.4986], ["O", 0.1671, 0.4101, 0.6933], ["O", 0.6066, 0.1686, 0.4789], ["Sm", 0.9623, 0.634, 0.778], ["Ta", 0.2157, 0.8319, 0.7801], ["O", 0.5755, 0.8369, 0.7597], ["O", 0.031, 0.9682, 0.6036], ["O", 0.4119, 0.918, 0.898], ["O", 0.8672, 0.7435, 0.676], ["O", 0.0157, 0.6284, 0.844], ["O", 0.6723, 0.6698, 0.7112], ["Ta", 0.0809, 0.0456, 0.7278], ["O", 0.8707, 0.2875, 0.4877], ["Sm", 0.248, 0.7926, 0.5705], ["Sm", 0.7959, 0.5794, 0.6751], ["O", 0.4773, 0.7679, 0.6614], ["O", 0.4384, 0.0314, 0.7242], ["Ta", 0.4896, 0.0325, 0.9275], ["O", 0.1721, 0.5975, 0.4835], ["Sm", 0.5398, 0.1305, 0.6758], ["O", 0.5783, 0.3216, 0.6617], ["O", 0.574, 0.9217, 0.528], ["O", 0.4562, 0.4707, 0.4953], ["Ta", 0.8708, 0.5951, 0.8724], ["Ta", 0.8001, 0.8871, 0.8235], ["Sm", 0.111, 0.5098, 0.9069], ["O", 0.3814, 0.3505, 0.5679], ["O", 0.8155, 0.5645, 0.8183], ["O", 0.5989, 0.6963, 0.4854], ["O", 0.9411, 0.5591, 0.5201], ["O", 0.2207, 0.429, 0.8582], ["O", 0.4115, 0.1301, 0.5238], ["O", 0.2039, 0.0469, 0.6802], ["O", 0.2129, 0.9743, 0.7528], ["Sm", 0.7669, 0.1761, 0.8059], ["Ta", 0.5004, 0.7778, 0.5258], ["O", 0.5946, 0.4436, 0.7305], ["Ta", 0.1707, 0.0253, 0.6208], ["O", 0.6541, 0.9952, 0.7025], ["O", 0.4019, 0.8691, 0.4849], ["O", 0.6434, 0.334, 0.8158], ["O", 0.6066, 0.3626, 0.5616], ["Sm", 0.4601, 0.0186, 0.576], ["O", 0.7261, 0.991, 0.785], ["O", 0.5279, 0.1435, 0.8914], ["O", 0.9386, 0.1605, 0.9405], ["O", 0.363, 0.3704, 0.6452], ["O", 0.99, 0.2098, 0.8605], ["O", 0.1344, 0.5009, 0.5765], ["O", 0.2198, 0.6565, 0.8882], ["O", 0.5264, 0.1816, 0.6049], ["O", 0.4852, 0.4786, 0.8802], ["O", 0.3789, 0.5732, 0.6785], ["O", 0.4216, 0.0216, 0.6419], ["Sm", 0.0352, 0.7892, 0.6563], ["O", 0.3489, 0.3286, 0.9779], ["O", 0.6196, 0.9389, 0.9395], ["O", 0.8809, 0.8428, 0.4837], ["O", 0.6134, 0.6941, 0.9611], ["O", 0.3246, 0.7669, 0.7395], ["O", 0.4034, 0.2919, 0.829], ["O", 0.4818, 0.9949, 0.8089], ["Sm", 0.4999, 0.2981, 0.5109], ["Sm", 0.4943, 0.3103, 0.7724], ["Ta", 0.2435, 0.2293, 0.9494], ["O", 0.195, 0.1881, 0.6185], ["O", 0.1361, 0.6421, 0.6706], ["O", 0.1185, 0.3318, 0.9429], ["O", 0.3603, 0.0968, 0.9577], ["O", 0.8778, 0.5131, 0.73], ["O", 0.0063, 0.0744, 0.7785], ["Sm", 0.502, 0.6717, 0.739], ["O", 0.0963, 0.8965, 0.8197], ["Sm", 0.0146, 0.9898, 0.9536], ["O", 0.4183, 0.2696, 0.7112], ["O", 0.5843, 0.1212, 0.9758], ["O", 0.0958, 0.5136, 0.7685]]}, "structure_after_r2scan": {"lattice_angstrom": [[11.81, 0.0, 0.0], [0.0, 11.81, 0.0], [0.0, 0.0, 32.663]], "sites_fractional": [["In", 0.9684, 0.9665, 0.4483], ["In", 0.2378, 0.2575, 0.4392], ["In", 0.0154, 0.5388, 0.4588], ["In", 0.2478, 0.7606, 0.4642], ["In", 0.4993, 0.0204, 0.4672], ["In", 0.748, 0.2377, 0.4449], ["In", 0.5221, 0.5508, 0.4441], ["In", 0.7461, 0.7694, 0.4466], ["P", 0.1091, 0.395, 0.4057], ["P", 0.3794, 0.1253, 0.4084], ["P", 0.1283, 0.8729, 0.4098], ["P", 0.3668, 0.6455, 0.4054], ["P", 0.6291, 0.3871, 0.4077], ["P", 0.8773, 0.1167, 0.4031], ["P", 0.6159, 0.898, 0.408], ["P", 0.874, 0.6292, 0.4091], ["In", 0.0021, 0.253, 0.3612], ["In", 0.2517, 0.001, 0.3631], ["In", 0.0031, 0.7514, 0.3623], ["In", 0.254, 0.5059, 0.3622], ["In", 0.5016, 0.2529, 0.3627], ["In", 0.7461, 0.9973, 0.3596], ["In", 0.5042, 0.7594, 0.3624], ["In", 0.7559, 0.5034, 0.3609], ["P", 0.125, 0.125, 0.3164], ["P", 0.375, 0.375, 0.3164], ["P", 0.125, 0.625, 0.3164], ["P", 0.375, 0.875, 0.3164], ["P", 0.625, 0.125, 0.3164], ["P", 0.875, 0.375, 0.3164], ["P", 0.625, 0.625, 0.3164], ["P", 0.875, 0.875, 0.3164], ["In", 0.0, 0.0, 0.2712], ["In", 0.25, 0.25, 0.2712], ["In", 0.0, 0.5, 0.2712], ["In", 0.25, 0.75, 0.2712], ["In", 0.5, 0.0, 0.2712], ["In", 0.75, 0.25, 0.2712], ["In", 0.5, 0.5, 0.2712], ["In", 0.75, 0.75, 0.2712], ["P", 0.125, 0.375, 0.226], ["P", 0.375, 0.125, 0.226], ["P", 0.125, 0.875, 0.226], ["P", 0.375, 0.625, 0.226], ["P", 0.625, 0.375, 0.226], ["P", 0.875, 0.125, 0.226], ["P", 0.625, 0.875, 0.226], ["P", 0.875, 0.625, 0.226], ["In", 0.0, 0.25, 0.1808], ["In", 0.25, 0.0, 0.1808], ["In", 0.0, 0.75, 0.1808], ["In", 0.25, 0.5, 0.1808], ["In", 0.5, 0.25, 0.1808], ["In", 0.75, 0.0, 0.1808], ["In", 0.5, 0.75, 0.1808], ["In", 0.75, 0.5, 0.1808], ["P", 0.125, 0.125, 0.1356], ["P", 0.375, 0.375, 0.1356], ["P", 0.125, 0.625, 0.1356], ["P", 0.375, 0.875, 0.1356], ["P", 0.625, 0.125, 0.1356], ["P", 0.875, 0.375, 0.1356], ["P", 0.625, 0.625, 0.1356], ["P", 0.875, 0.875, 0.1356], ["In", 0.9986, 0.9979, 0.0877], ["In", 0.2424, 0.2548, 0.093], ["In", 0.9987, 0.5, 0.0875], ["In", 0.2466, 0.7503, 0.0905], ["In", 0.5084, 0.9925, 0.0943], ["In", 0.7539, 0.2449, 0.0897], ["In", 0.504, 0.4975, 0.0918], ["In", 0.764, 0.7383, 0.0879], ["P", 0.1252, 0.3717, 0.0441], ["P", 0.373, 0.1188, 0.0572], ["P", 0.1126, 0.8587, 0.041], ["P", 0.3795, 0.6236, 0.0486], ["P", 0.6233, 0.3693, 0.0447], ["P", 0.8665, 0.1189, 0.0399], ["P", 0.6412, 0.8801, 0.0496], ["P", 0.8719, 0.6066, 0.0325], ["In", 0.9896, 0.2545, 0.9964], ["In", 0.2718, 0.9814, 0.012], ["In", 0.0279, 0.689, 0.9831], ["In", 0.279, 0.4803, 0.0024], ["In", 0.4914, 0.2324, 0.0089], ["In", 0.7146, 0.0081, 0.9919], ["In", 0.5122, 0.7577, 0.0102], ["In", 0.747, 0.4516, 0.9875], ["O", 0.0916, 0.7356, 0.7472], ["O", 0.1158, 0.8073, 0.9433], ["O", 0.3776, 0.4511, 0.7504], ["Ta", 0.5118, 0.3348, 0.6032], ["O", 0.2586, 0.7797, 0.8234], ["Sm", 0.2969, 0.5027, 0.522], ["O", 0.8967, 0.5075, 0.6113], ["Ta", 0.9921, 0.5558, 0.5709], ["O", 0.8526, 0.0011, 0.8424], ["O", 0.1176, 0.1611, 0.4728], ["Sm", 0.3457, 0.5508, 0.8449], ["O", 0.6027, 0.1483, 0.7552], ["Sm", 0.2188, 0.5699, 0.7281], ["O", 0.1365, 0.8303, 0.5132], ["O", 0.951, 0.6297, 0.9244], ["O", 0.9459, 0.042, 0.5121], ["O", 0.1366, 0.1128, 0.9826], ["Sm", 0.7543, 0.8316, 0.7157], ["O", 0.4023, 0.5505, 0.9565], ["O", 0.1724, 0.0985, 0.8339], ["O", 0.4629, 0.6484, 0.805], ["O", 0.1665, 0.5817, 0.9683], ["O", 0.835, 0.9013, 0.9612], ["O", 0.3863, 0.8634, 0.9837], ["Ta", 0.8896, 0.2613, 0.903], ["Ta", 0.5351, 0.5552, 0.9246], ["Sm", 0.4, 0.8624, 0.6829], ["Sm", 0.5654, 0.2858, 0.8834], ["Ta", 0.4909, 0.6536, 0.6037], ["Sm", 0.3064, 0.7263, 0.9388], ["O", 0.0602, 0.2489, 0.5494], ["O", 0.4369, 0.8158, 0.5739], ["Ta", 0.0288, 0.0373, 0.837], ["Ta", 0.5519, 0.9868, 0.7565], ["O", 0.0379, 0.9667, 0.889], ["O", 0.5839, 0.6744, 0.5577], ["O", 0.248, 0.8369, 0.6381], ["Sm", 0.2306, 0.2234, 0.6832], ["Sm", 0.0766, 0.772, 0.8737], ["O", 0.0461, 0.1896, 0.709], ["O", 0.8594, 0.7639, 0.866], ["O", 0.6514, 0.8387, 0.8542], ["O", 0.7108, 0.5961, 0.899], ["O", 0.9094, 0.4239, 0.8855], ["O", 0.2756, 0.9939, 0.5676], ["O", 0.751, 0.2221, 0.883], ["Ta", 0.2373, 0.2537, 0.838], ["O", 0.199, 0.2726, 0.7833], ["O", 0.8531, 0.293, 0.7756], ["O", 0.3566, 0.6909, 0.514], ["Sm", 0.7353, 0.4364, 0.7732], ["Ta", 0.4483, 0.4066, 0.6951], ["O", 0.4566, 0.6744, 0.8921], ["Sm", 0.4579, 0.818, 0.8405], ["Ta", 0.9911, 0.1936, 0.5044], ["Sm", 0.2514, 0.1949, 0.5472], ["O", 0.8672, 0.3478, 0.9602], ["O", 0.5356, 0.5046, 0.6152], ["O", 0.8341, 0.7806, 0.7789], ["O", 0.025, 0.7085, 0.5846], ["Sm", 0.2299, 0.4936, 0.6339], ["O", 0.3358, 0.6127, 0.5912], ["Sm", 0.7216, 0.7871, 0.9222], ["Sm", 0.9778, 0.8634, 0.541], ["O", 0.2515, 0.198, 0.8976], ["Sm", 0.0302, 0.3444, 0.7514], ["O", 0.6175, 0.4187, 0.9422], ["O", 0.947, 0.9341, 0.705], ["O", 0.2928, 0.3214, 0.4942], ["O", 0.1659, 0.3982, 0.6942], ["O", 0.6152, 0.1603, 0.4738], ["Sm", 0.9572, 0.6246, 0.7795], ["Ta", 0.1953, 0.8294, 0.7739], ["O", 0.5519, 0.8256, 0.742], ["O", 0.0765, 0.9298, 0.6018], ["O", 0.3867, 0.8946, 0.901], ["O", 0.8703, 0.7279, 0.6713], ["O", 0.0076, 0.6059, 0.8473], ["O", 0.694, 0.6379, 0.7214], ["Ta", 0.0446, 0.0392, 0.7275], ["O", 0.8819, 0.2918, 0.4832], ["Sm", 0.2472, 0.787, 0.5679], ["Sm", 0.809, 0.5572, 0.6747], ["O", 0.5212, 0.7389, 0.6505], ["O", 0.4271, 0.0209, 0.7217], ["Ta", 0.4676, 0.0028, 0.9323], ["O", 0.1695, 0.5943, 0.48], ["Sm", 0.5374, 0.1318, 0.6767], ["O", 0.5716, 0.3299, 0.662], ["O", 0.5775, 0.9163, 0.5205], ["O", 0.4682, 0.4776, 0.4959], ["Ta", 0.8578, 0.5795, 0.8743], ["Ta", 0.7845, 0.8658, 0.8242], ["Sm", 0.0977, 0.4924, 0.9079], ["O", 0.3811, 0.3391, 0.5667], ["O", 0.8032, 0.5559, 0.8201], ["O", 0.5983, 0.6952, 0.4752], ["O", 0.9385, 0.5509, 0.5178], ["O", 0.2026, 0.3998, 0.8583], ["O", 0.4193, 0.1195, 0.5196], ["O", 0.1565, 0.0219, 0.6793], ["O", 0.1791, 0.9786, 0.7544], ["Sm", 0.7632, 0.1557, 0.8047], ["Ta", 0.5038, 0.7738, 0.5161], ["O", 0.5801, 0.429, 0.7325], ["Ta", 0.2128, 0.0033, 0.6234], ["O", 0.642, 0.9827, 0.695], ["O", 0.4011, 0.8689, 0.4791], ["O", 0.6332, 0.3091, 0.8172], ["O", 0.6103, 0.3372, 0.5602], ["Sm", 0.4706, 0.0101, 0.5727], ["O", 0.7113, 0.9634, 0.7816], ["O", 0.5081, 0.1044, 0.8932], ["O", 0.9331, 0.1492, 0.9409], ["O", 0.3602, 0.3531, 0.6461], ["O", 0.9742, 0.1945, 0.8591], ["O", 0.1349, 0.4868, 0.5726], ["O", 0.2169, 0.634, 0.887], ["O", 0.5244, 0.171, 0.6078], ["O", 0.4817, 0.4581, 0.8797], ["O", 0.3876, 0.5553, 0.6828], ["O", 0.3823, 0.0169, 0.6406], ["Sm", 0.0477, 0.7898, 0.659], ["O", 0.3449, 0.3147, 0.9774], ["O", 0.5994, 0.9149, 0.9451], ["O", 0.8769, 0.841, 0.4806], ["O", 0.6026, 0.6708, 0.9636], ["O", 0.3114, 0.7657, 0.7386], ["O", 0.3941, 0.265, 0.8373], ["O", 0.4739, 0.9809, 0.8052], ["Sm", 0.5035, 0.2939, 0.5056], ["Sm", 0.4764, 0.2844, 0.7771], ["Ta", 0.2344, 0.2154, 0.9521], ["O", 0.2072, 0.1662, 0.617], ["O", 0.137, 0.6269, 0.6679], ["O", 0.112, 0.3223, 0.9464], ["O", 0.3446, 0.0818, 0.9608], ["O", 0.8909, 0.4915, 0.7318], ["O", 0.9745, 0.0787, 0.7792], ["Sm", 0.5106, 0.6377, 0.7404], ["O", 0.0602, 0.8836, 0.8146], ["Sm", 0.0089, 0.9742, 0.9557], ["O", 0.4061, 0.2522, 0.7128], ["O", 0.5753, 0.1123, 0.9749], ["O", 0.1038, 0.506, 0.7746]]}, "definitions": "The barrier for holes is the channel's valence edge less the insulator's, and that for electrons is the insulator's conduction edge less the channel's. By our own rule, the glass's valence edge passes over one filled level for every 20 anions, which in oxides usually puts it 0.2 to 0.7 eV under the highest, and with nitrogen can put it further. Its conduction edge passes over up to as many empty levels that are spread over fewer than ten atoms.", "run_times": ["r²SCAN and HSE06 on the channel's crystal in our DFT code (8 atoms): 28 s on 16 vCPUs (AMD EPYC).", "melt, quench and vibrations of the glass with PET-MAD, 6 runs (93 atoms): 1,386 to 1,501 s each on 4 vCPUs (AMD EPYC).", "r²SCAN relaxation of the glass in our DFT code, 6 runs (93 atoms): 155 to 933 s each on 16 vCPUs (AMD EPYC, Intel Xeon).", "levels of the glass in our DFT code, once with HSE06 and twice with dielectric-dependent PBE0, 6 runs (93 atoms): 198 to 243 s each on 16 vCPUs (AMD EPYC).", "melt and quench of the insulator on the channel with PET-MAD, 10 runs (233 atoms): 555 to 1,414 s each on 16 vCPUs (AMD EPYC, Intel Xeon).", "r²SCAN relaxation of the stack in our DFT code, 10 runs (233 atoms): 257 to 367 s each on 16 vCPUs (AMD EPYC)."]}